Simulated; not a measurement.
{"formula": "FeOCl", "space_group": "Pmmn", "property": "relaxed structure and ground state", "method": {"name": "LDA", "program": "dft", "in_general": "The crystal is relaxed with density functional theory in a plane-wave PAW code, using LDA, the local density approximation, with spin. DFT starts from a learned potential's guess (PET-MAD or PET-OMat) where that lies near the starting structure, and from the starting structure too where the guess goes far. A few collinear magnetic orders are tried wherever a moment survives, and the relaxation keeps the starting symmetry unless such an order lowers it. All this is at 0 K, for perfectly ordered crystals, without zero-point energy, spin–orbit coupling, a Hubbard U or long-range dispersion forces.", "caveats": ["The ground state's runs didn't search the filling of the open d or f shell, so a state of lower energy, perhaps with a gap, may have been missed.", "Its PAW files were made for PBE, and in tests two programs' LDA formation energies typically differed by 0.01 eV per atom, and by 0.02 in oxides."]}, "caution": "Some of these results are doubtful; see the notes after them.", "values": {"volume_Å3_per_atom": 13.23, "density_g_per_cm3": 4.49, "formation_energy_eV_per_atom": -1.15, "band_gap_eV": 0.0, "magnetic_order": "ferromagnetic", "net_spin_moment_μB_per_formula_unit": 1.0, "largest_atomic_spin_moment_μB": 0.81}, "structure": {"origin_choice": 2, "cell": {"a": 3.073, "b": 3.634, "c": 7.107}, "sites": [["Fe", "2a", 0.25, 0.25, 0.1117], ["O", "2b", 0.25, 0.75, 0.061], ["Cl", "2b", 0.25, 0.75, 0.6737]], "relaxed_in": "LDA", "starting_structure": "a measured one from the Crystallography Open Database", "before_relaxation": {"space_group": "Pmmn", "origin_choice": 2, "cell": {"a": 3.302, "b": 3.78, "c": 7.917}, "sites": [["Fe", "2a", 0.25, 0.25, 0.1157], ["O", "2b", 0.25, 0.75, 0.0483], ["Cl", "2b", 0.25, 0.75, 0.67]]}}, "measured": ["Measured at an unlisted temperature: a = 3.302 Å, b = 3.780 Å and c = 7.917 Å (Lind, Acta Crystallographica B 26, 1058, 1970; COD 2106381). The relaxed volume is 19.7% smaller. In the measured cell, the relaxed fractional coordinates put every atom within 0.11 Å of its measured place."], "notes_on_the_results": {"notes": ["Relaxed FeOCl: space group Pmmn, 6 atoms in the primitive cell, 13.23 Å³ per atom, 4.49 g/cm³", "Neighbours: Fe has 4 O (2 at 1.85 and 2 at 1.97 Å) and 2 Cl at 2.16 Å [FeO₄Cl₂ octahedron, angles 83 to 103°]. O has 4 Fe (2 at 1.85 and 2 at 1.97 Å). Cl has 2 Fe at 2.16 Å (90° apart). The shortest Fe–Fe distance is 2.86 Å.", "The strongest bonds, judged by their lengths, form layers, and the shortest contact between those is Cl–Cl at 3.43 Å.", "Formation energy: −1.150 eV per atom, from hcp Fe (space group P6_3/mmc; LDA puts this form 160 meV per atom lower than bcc Fe), O₂ molecules and Cl₂ molecules.", "Magnetism: undecided, since the lowest states are too close to rank with confidence. One has opposed spins and no net moment, and the results here are for another, which is ferromagnetic, with a net moment of 1.00 μB per formula unit (μ₀M = 0.294 T). The pairs that O bridges at over 140° are Fe–O–Fe at 3.63 Å (158°). The moments within atomic spheres, whose radii are about 0.4 of each atom's shortest bond and so grow with it, are Fe 0.81, Cl 0.03 μB.", "No state is clearly lower than this one, of those found from 23 collinear starts. On the structure relaxed from parallel spins, rougher runs with fewer k-points give the states these energies in meV per Fe, by the share of Fe–Fe pairs that are opposed: parallel, 0; none at 2.86 Å, none at 3.63 Å and all at 6.01 Å, +0.2; 1/4 at 2.86 Å, half at 3.63 Å and 3/4 at 6.01 Å, +13.7; 1/4 at 2.86 Å, none at 3.63 Å and 3/4 at 6.01 Å, +21; half at 2.86 Å, all at 3.63 Å and half at 6.01 Å, +32. With each relaxed and with the full k-points, the best other state lies 0.2 meV per Fe lower. That is within these runs' error, and here parallel spins are shown. The list leaves out further states, from +24 up.", "Band gap (LDA): none, so it is a metal. The density of states at the Fermi level, averaged over about 0.1 eV, is 0.97 per eV per atom. Its spin polarisation is 99%, in favour of the minority spin. It is on the verge of being a half-metal, and isn't counted as one: the majority spin has a gap of 0.16 eV, with the Fermi level within 0.05 eV of its lower edge."]}, "run_times": {"this_calculation": ["LDA single point, 32 runs: from 2 s (6 atoms, 210 k-points, light settings) to 48 s (24 atoms, 56 k-points, spin-polarised, light settings) on 4 vCPUs, summing to 7.4 min.", "LDA relaxation, 16 runs (spin-polarised): from 15 s (12 atoms, 576 k-points, 2 steps) to 3.2 min (24 atoms, 288 k-points, 2 steps) on 16 vCPUs, summing to 20 min.", "LDA relaxation (6 atoms, 480 k-points, spin-polarised, 7 steps): 87 s on 4 vCPUs (AMD EPYC).", "LDA single point with band energies (6 atoms, 1,152 k-points, bands at 450 k-points, spin-polarised): 18 s on 16 vCPUs (AMD EPYC).", "LDA single point with band energies (6 atoms, 1,152 k-points, bands at 12 k-points, spin-polarised): 42 s on 4 vCPUs (Intel Xeon).", "Together these used 6.0 vCPU-hours."]}}